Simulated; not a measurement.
{"formula": "La3PdO6", "space_group": "R-3", "property": "orbital make-up of the electronic states", "method": {"name": "r²SCAN, with Löwdin's projections of the states", "program": "our DFT code", "known_error": "In our tests on 61 crystals, our DFT code and VASP agreed within 0.05 eV on a centre and 1 point on a share nine times in ten, but another choice of orbitals often changes a share by 10 to 60% of itself, and typically moves a centre by 0.1 eV, or by 0.3 for an early metal's d and 0.7 for a metal's p."}, "notes": ["Our DFT code projects the states on free atoms' orbitals, made orthogonal by Löwdin's method, and our own script averages over energy, so counts and shares are approximate.", "A shell's centre is the mean energy of the middle 80% of its filled states, over all its element's atoms, and its marks are the means around their 10% and 90% points. Its count includes its share of the bonds, so a formally empty shell has one too.", "What a shell has below the lowest energy that is counted, as in the 2s bands of N, O and F, is left out, so its count can be short.", "Energies are from the valence-band top, and states are counted down to −12 eV. A shell may have gaps between its marks, so its centre is a mean and needn't be a level. Weight in a distant band can pull a mark far out, and the centre too.", "The shares of the highest filled and the lowest empty state are means over any states that are degenerate with them. Those within 0.3 eV can differ, since a flatter band nearby can outweigh that state.", "The rest of the states lies in shells that aren't named, such as most elements' outer s, or in no orbital, as between the atoms. Most metals' empty p shells aren't projected on, so their neighbours' counts and shares take in part of that weight.", "The d shell of La is wide enough to take in part of the neighbours' states, so its weight in the filled states can be too high.", "The f shell of La is empty in the free atom, so its count is mixed in from other states, and its weight in the filled states depends much on the projection.", "r²SCAN puts the empty f levels of La too low, so their share of the lowest empty states can be too high.", "The remaining notes are on the crystal's structure and ground state.", "r²SCAN can choose the wrong magnetic order, or give one to a crystal that really has none."], "caution": "The crystal's structure or ground state is in some doubt; see the notes after the results.", "values": {"filled_shells": {"La 5d": {"electrons_per_atom": 1.2, "centre_eV": -2.89, "lower_mark_eV": -4.5, "upper_mark_eV": -1.4}, "La 4f": {"electrons_per_atom": 0.2, "centre_eV": -1.97, "lower_mark_eV": -3.8, "upper_mark_eV": -0.9}, "Pd 4d": {"electrons_per_atom": 8.2, "centre_eV": -3.24, "lower_mark_eV": -5.0, "upper_mark_eV": -0.7}, "O 2p": {"electrons_per_atom": 4.8, "centre_eV": -2.41, "lower_mark_eV": -4.3, "upper_mark_eV": -1.1}}, "shares_within_0.3_eV_of_the_valence_band_top_percent": {"O 2p": 54, "Pd 4d": 35, "La 5d": 3, "La 4f": 3, "the rest": 5}, "shares_within_0.3_eV_of_the_conduction_band_bottom_percent": {"Pd 4d": 44, "O 2p": 40, "La 5d": 6, "La 4f": 3, "the rest": 7}, "shares_of_the_highest_filled_state_percent": {"O 2p": 55, "Pd 4d": 35, "La 4f": 3, "La 5d": 3, "the rest": 5}, "shares_of_the_lowest_empty_state_percent": {"Pd 4d": 49, "O 2p": 36, "La 5d": 6, "La 4f": 3, "the rest": 7}}, "structure": {"cell": {"a": 10.323, "c": 10.087}, "sites": [["La", "18f", 0.0501, 0.2682, 0.168], ["Pd", "3a", 0, 0, 0], ["Pd", "3b", 0, 0, 0.5], ["O", "18f", 0.0341, 0.2124, 0.9039], ["O", "18f", 0.0437, 0.1917, 0.3971]], "relaxed_in": "r²SCAN", "starting_structure": "a calculated one from the Alexandria database"}, "ground_state": {"method": "r²SCAN", "program": "our DFT code", "energy_above_hull_meV_per_atom": 93, "magnetic_order": "antiferromagnetic"}, "notes_on_the_results": {"notes": ["The remaining notes are on the crystal's structure and ground state.", "Without a U, the gap in r²SCAN of a compound with moments on an open d shell can be several times too narrow."]}, "run_times": {"this_property": ["Our DFT code, r²SCAN single point with density of states (40 atoms, 3×3×3 k-mesh, 7×7×7 k-mesh for the density of states, spin-polarised): 2.3 min on 16 vCPUs (AMD EPYC)."]}}